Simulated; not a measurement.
{"material": "amorphous SiO₂/largely crystalline HfO₂ with an oxide layer of 75% Pm and 25% Lu", "family": "dipole layers between amorphous silica and largely crystalline hafnia", "design": {"dopant": "Pm", "codopant": "Lu", "share": 25}, "added_cations_1e14_per_cm2": {"Lu": 1.81, "Pm": 5.44}, "method": "Learned potentials made this structure. NEP89 quenched the two films, and PET-MAD relaxed them, and then, with every mass set to 25 u, melted the middle of the stack at 5000 K, held it at 3200 K for 4.5 ps, cooled it to 1400 K in 9 ps and then to 100 K, and relaxed it. r²SCAN in our DFT code at 500 eV (PAW, Γ point, dipole correction) then relaxed it for up to 12 steps, towards 0.12 eV/Å. Atoms tagged 0 stayed where the potentials put them, and those tagged 2 moved as one body. The undoped stacks' and crystalline oxides' values were calculated beforehand in our DFT code, with the same PAW files. A threshold shift is the vacuum step of a blank, which is the same stack with a layer of HfO₂, less this stack's. The learned potential is poor for open 4f shells, so it melted La in place of Pm, and only the DFT relaxation tells the two apart. There Pm is trivalent, with its 4f electrons held in the core, so their levels are left out of the gap.", "check_against_measurements": "This method missed its check: for six elements, differences between mean shifts were 0.32 V off, where 0.25 was allowed and predicting no change gives 0.44. That supports a large change's direction, and not its size. The other quantities are unchecked. No measured shift was compared for Lu. No measured shift was compared for Pm.", "limits": "There is no silicon channel, gate metal or fixed charge, and the layer was put at the interface by hand. The potentials have no explicit long-range electrostatics. PET-MAD's energies favour large dipoles more than r²SCAN's do, so it probably exaggerates differences between layers. The slab's free faces can set its gap. The melt's height is fixed by an assumed volume for each oxide, which the added thickness mostly repeats.", "note": "This is one small glass. Its step scatters from glass to glass by 0.6 to 1.2 V, depending on the layer, so only the mean of many is a prediction. A state's shares are as our DFT code divides it among the atoms, and another division would give other shares.", "caution": "Some of these results are doubtful; see the notes after them.", "zero_of_the_shifts": "The blank only adds HfO₂ to HfO₂, which should shift nothing, yet its vacuum step lies 0.26 ± 0.05 V from that of the stack with no layer, for an unknown cause. So the zero of these shifts is unsure by about that much, and those from the blank were mostly more negative than the measured ones.", "threshold_shift_of_all_cells_V": {"mean": -0.465, "standard_error": 0.071, "cells": 128, "mean_from_the_stack_with_no_layer": -0.201}, "r2SCAN": {"vacuum_step_hafnia_less_silica_eV": -1.528, "slab_gap_eV": 3.566, "highest_filled_state_shares": {"O": 0.88, "Si": 0.04, "Hf": 0.0, "Lu": 0.08, "Pm": 0.0}, "lowest_empty_state_shares": {"O": 0.42, "Si": 0.01, "Hf": 0.45, "Lu": 0.0, "Pm": 0.12}, "threshold_shift_V": 0.78, "largest_force_left_eV_per_angstrom": 0.055, "dopants": {"Lu": {"effective_coordination_number": 5.34, "oxygen_bond_angstrom": 2.195, "share_of_its_oxygens_on_Si": 0.73, "share_of_its_oxygens_on_Hf": 0.36}, "Pm": {"effective_coordination_number": 5.12, "oxygen_bond_angstrom": 2.364, "share_of_its_oxygens_on_Si": 0.5, "share_of_its_oxygens_on_Hf": 0.61}}, "Si_O_Si_bridges": 39, "oxygens_on_one_Si": 18, "O_O_bonds": 0}, "structure_from_the_learned_potentials": {"cell_angstrom": [10.5, 10.5, 29.0], "elements": "O Si Si O Si Si O O O O O O O O Si Si O Si O O Si O Si O O O O O O O O O Si Si Si Si O Si O O O O O O O O O Si Si Si O O Si O Si Si Si O O Si O Si O O O O O O O O Si O O O O Hf O Hf Hf O O Hf O O Hf O O O O O O O O O Hf O O O O Hf Hf O Hf Hf Hf O O Hf O Hf O O Hf Hf Hf O Hf O Hf Hf O Hf O O O O O O O O O O O O Hf O O Hf O O Hf Hf O O Lu O Pm O O Lu O O Pm Pm Pm Pm O O O Pm O O O O", "tags": "00111101010010011110101010000111100000111001111110000100010111100000100121211221211121122222111212121221122221222221121211111112212111122221121211111111111111111111", "positions_angstrom": [[3.792, 8.636, 7.644], [7.759, 6.128, 5.911], [9.935, 1.114, 9.491], [7.285, 0.216, 12.516], [0.426, 8.584, 9.017], [3.131, 7.643, 12.929], [2.529, 9.743, 5.714], [4.105, 5.198, 9.847], [0.84, 8.974, 7.518], [9.849, 7.298, 9.13], [9.82, 1.981, 8.046], [0.315, 0.647, 6.026], [1.649, 7.171, 13.426], [5.934, 2.507, 5.62], [5.158, 8.145, 8.385], [7.426, 1.15, 11.239], [0.219, 1.946, 10.574], [3.151, 1.303, 9.052], [1.87, 4.99, 11.435], [5.305, 6.587, 8.002], [9.931, 3.194, 14.433], [7.894, 6.068, 7.522], [1.349, 1.201, 14.736], [7.062, 10.428, 5.574], [6.605, 3.344, 9.425], [6.581, 5.103, 5.462], [7.075, 1.338, 7.772], [5.059, 8.904, 5.337], [7.426, 7.683, 5.502], [4.68, 8.393, 9.928], [1.802, 8.153, 9.822], [8.441, 0.841, 10.052], [7.473, 4.079, 10.591], [0.003, 4.905, 6.049], [1.467, 10.311, 6.799], [2.9, 5.617, 5.844], [6.392, 8.9, 7.642], [5.436, 4.038, 5.928], [3.953, 6.464, 12.165], [1.929, 1.867, 16.181], [3.956, 4.12, 15.703], [0.161, 3.307, 5.896], [8.515, 2.015, 5.723], [6.932, 5.085, 11.719], [10.404, 3.854, 13.037], [8.395, 3.572, 14.857], [2.863, 2.59, 9.902], [5.744, 0.361, 16.026], [6.057, 1.83, 8.953], [7.073, 1.446, 6.154], [10.377, 5.223, 7.648], [4.625, 1.343, 8.352], [3.629, 8.592, 6.008], [8.719, 4.949, 9.824], [6.535, 8.962, 6.003], [9.963, 1.967, 6.426], [4.356, 5.309, 8.267], [9.891, 6.103, 14.74], [9.2, 5.596, 5.328], [3.502, 5.093, 11.363], [3.086, 0.017, 10.036], [3.148, 8.97, 10.33], [10.396, 10.016, 9.528], [1.372, 5.433, 5.376], [4.016, 4.548, 5.256], [2.956, 5.472, 7.469], [5.168, 4.098, 7.543], [2.117, 0.875, 7.873], [7.716, 2.752, 11.654], [3.246, 7.139, 5.436], [9.157, 5.873, 8.501], [4.101, 0.336, 15.994], [4.319, 7.414, 23.744], [1.69, 4.954, 17.624], [0.821, 10.228, 23.699], [6.224, 10.031, 19.548], [6.528, 5.439, 15.109], [0.821, 3.609, 22.209], [4.321, 8.86, 22.222], [5.984, 0.487, 17.683], [6.073, 5.024, 21.727], [2.673, 4.781, 19.479], [5.956, 1.947, 15.62], [1.054, 7.749, 16.343], [4.32, 3.608, 22.211], [6.576, 9.752, 15.247], [10.163, 1.568, 18.406], [6.073, 10.274, 21.737], [0.82, 4.974, 23.684], [7.818, 10.228, 23.698], [7.823, 4.975, 23.684], [2.571, 5.022, 21.728], [7.793, 3.655, 19.922], [9.513, 9.203, 17.963], [0.833, 3.054, 17.58], [7.818, 2.17, 23.74], [7.687, 6.236, 19.944], [7.818, 7.415, 23.742], [10.215, 1.585, 14.608], [6.07, 6.27, 23.314], [8.447, 5.4, 15.973], [4.318, 2.168, 23.742], [0.821, 8.862, 22.224], [9.568, 10.482, 19.569], [6.124, 4.83, 19.613], [2.571, 2.494, 21.926], [9.571, 7.747, 21.932], [7.82, 8.861, 22.222], [9.569, 10.274, 21.742], [3.974, 2.41, 16.756], [6.07, 7.747, 21.931], [2.57, 10.275, 21.739], [9.57, 6.269, 23.314], [9.569, 1.027, 23.323], [2.57, 6.27, 23.314], [2.313, 6.857, 19.322], [9.392, 4.991, 19.622], [0.82, 2.17, 23.738], [7.988, 7.586, 18.414], [6.07, 1.023, 23.32], [6.087, 8.357, 18.293], [0.902, 8.07, 18.413], [0.748, 4.006, 19.91], [2.795, 2.863, 18.326], [9.919, 6.684, 18.737], [7.732, 0.95, 19.531], [4.376, 3.867, 20.187], [9.569, 2.495, 21.928], [4.324, 10.226, 23.696], [8.624, 7.938, 13.172], [4.321, 4.974, 23.684], [4.465, 9.13, 20.102], [2.662, 9.09, 17.906], [0.624, 9.212, 20.041], [4.02, 7.842, 18.628], [9.571, 5.022, 21.726], [6.068, 2.495, 21.927], [7.819, 3.609, 22.209], [2.571, 7.748, 21.932], [4.58, 5.86, 18.739], [5.212, 5.441, 16.66], [2.57, 1.025, 23.321], [7.918, 8.997, 20.04], [0.82, 7.414, 23.743], [2.911, 9.005, 15.771], [7.036, 5.605, 17.673], [6.061, 3.689, 13.471], [8.308, 7.379, 16.406], [6.02, 1.08, 10.41], [1.718, 2.799, 11.67], [4.075, 8.158, 14.132], [5.533, 3.547, 17.785], [7.69, 2.336, 17.734], [1.778, 5.678, 15.457], [10.188, 6.101, 12.353], [6.522, 8.683, 13.17], [4.122, 3.87, 12.238], [0.355, 3.793, 15.66], [1.302, 10.094, 14.908], [9.712, 8.669, 15.126], [2.144, 1.809, 13.514], [9.331, 4.182, 17.668], [3.081, 8.904, 11.931], [3.981, 7.05, 16.585]]}, "structure_after_r2SCAN": {"cell_angstrom": [10.5, 10.5, 29.0], "elements": "O Si Si O Si Si O O O O O O O O Si Si O Si O O Si O Si O O O O O O O O O Si Si Si Si O Si O O O O O O O O O Si Si Si O O Si O Si Si Si O O Si O Si O O O O O O O O Si O O O O Hf O Hf Hf O O Hf O O Hf O O O O O O O O O Hf O O O O Hf Hf O Hf Hf Hf O O Hf O Hf O O Hf Hf Hf O Hf O Hf Hf O Hf O O O O O O O O O O O O Hf O O Hf O O Hf Hf O O Lu O Pm O O Lu O O Pm Pm Pm Pm O O O Pm O O O O", "tags": "00111101010010011110101010000111100000111001111110000100010111100000100121211221211121122222111212121221122221222221121211111112212111122221121211111111111111111111", "positions_angstrom": [[3.792, 8.636, 7.644], [7.759, 6.128, 5.911], [9.967, 1.108, 9.478], [7.368, 0.166, 12.452], [0.43, 8.579, 9.013], [3.548, 7.628, 12.87], [2.529, 9.743, 5.714], [4.169, 5.161, 9.84], [0.84, 8.974, 7.518], [9.848, 7.302, 9.119], [9.82, 1.981, 8.046], [0.315, 0.647, 6.026], [2.183, 7.152, 13.64], [5.934, 2.507, 5.62], [5.158, 8.145, 8.385], [7.459, 1.119, 11.191], [0.265, 1.933, 10.555], [3.155, 1.302, 9.04], [2.072, 5.057, 11.536], [5.305, 6.587, 8.002], [10.158, 3.109, 14.288], [7.894, 6.068, 7.522], [1.547, 1.078, 14.581], [7.062, 10.428, 5.574], [6.629, 3.337, 9.419], [6.581, 5.103, 5.462], [7.075, 1.338, 7.772], [5.059, 8.904, 5.337], [7.426, 7.683, 5.502], [4.684, 8.417, 9.914], [1.814, 8.149, 9.798], [8.464, 0.836, 10.001], [7.518, 4.061, 10.573], [0.003, 4.905, 6.049], [1.467, 10.311, 6.799], [2.9, 5.617, 5.844], [6.392, 8.9, 7.642], [5.436, 4.038, 5.928], [4.285, 6.419, 12.11], [2.175, 1.694, 16.028], [4.144, 3.991, 15.545], [0.161, 3.307, 5.896], [8.515, 2.015, 5.723], [6.969, 5.037, 11.713], [10.565, 3.813, 12.892], [8.639, 3.484, 14.749], [2.88, 2.635, 9.823], [6.017, 0.323, 15.83], [6.058, 1.834, 8.947], [7.073, 1.446, 6.154], [10.377, 5.223, 7.648], [4.625, 1.343, 8.352], [3.629, 8.592, 6.008], [8.744, 4.934, 9.806], [6.535, 8.962, 6.003], [9.963, 1.967, 6.426], [4.356, 5.309, 8.267], [10.224, 6.001, 14.643], [9.2, 5.596, 5.328], [3.707, 5.063, 11.386], [3.072, 0.038, 10.062], [3.154, 8.979, 10.31], [10.422, 10.01, 9.54], [1.372, 5.433, 5.376], [4.016, 4.548, 5.256], [2.956, 5.472, 7.469], [5.168, 4.098, 7.543], [2.117, 0.875, 7.873], [7.755, 2.715, 11.631], [3.246, 7.139, 5.436], [9.157, 5.873, 8.501], [4.389, 0.203, 15.688], [4.545, 7.345, 23.495], [1.875, 4.854, 17.481], [1.048, 10.159, 23.45], [6.424, 9.982, 19.302], [6.741, 5.324, 14.9], [1.047, 3.539, 21.96], [4.548, 8.791, 21.973], [6.07, 0.561, 17.51], [6.299, 4.954, 21.478], [2.905, 4.715, 19.27], [6.221, 1.902, 15.406], [1.307, 7.608, 16.213], [4.546, 3.538, 21.962], [7.018, 9.744, 15.225], [10.33, 1.496, 18.145], [6.299, 10.204, 21.488], [1.046, 4.905, 23.435], [8.045, 10.158, 23.449], [8.049, 4.906, 23.435], [2.797, 4.953, 21.479], [8.021, 3.571, 19.665], [9.76, 9.117, 17.708], [1.082, 2.926, 17.376], [8.044, 2.101, 23.491], [7.926, 6.157, 19.697], [8.044, 7.346, 23.494], [10.427, 1.498, 14.45], [6.296, 6.201, 23.065], [8.654, 5.322, 15.794], [4.545, 2.099, 23.493], [1.047, 8.793, 21.975], [9.781, 10.399, 19.306], [6.359, 4.758, 19.36], [2.798, 2.424, 21.678], [9.797, 7.678, 21.683], [8.047, 8.792, 21.974], [9.796, 10.205, 21.493], [4.23, 2.266, 16.592], [6.296, 7.678, 21.682], [2.796, 10.205, 21.491], [9.796, 6.2, 23.065], [9.795, 0.957, 23.074], [2.796, 6.2, 23.065], [2.576, 6.797, 19.106], [9.634, 4.912, 19.376], [1.047, 2.101, 23.49], [8.209, 7.522, 18.179], [6.296, 0.954, 23.072], [6.316, 8.348, 18.012], [1.159, 7.991, 18.223], [0.972, 3.908, 19.709], [3.04, 2.784, 18.122], [10.155, 6.62, 18.529], [7.95, 0.863, 19.26], [4.614, 3.806, 19.945], [9.796, 2.426, 21.68], [4.551, 10.157, 23.447], [9.078, 7.883, 13.078], [4.548, 4.904, 23.435], [4.695, 9.016, 19.863], [2.928, 9.02, 17.638], [0.861, 9.178, 19.807], [4.265, 7.776, 18.358], [9.798, 4.953, 21.478], [6.295, 2.425, 21.679], [8.045, 3.54, 21.961], [2.797, 7.679, 21.683], [4.813, 5.79, 18.48], [5.42, 5.329, 16.426], [2.797, 0.956, 23.073], [8.133, 8.936, 19.789], [1.047, 7.345, 23.494], [3.152, 8.857, 15.492], [7.248, 5.57, 17.443], [6.234, 3.616, 13.371], [8.522, 7.306, 16.174], [6.041, 1.069, 10.394], [1.802, 2.794, 11.62], [4.618, 8.291, 13.887], [5.816, 3.479, 17.57], [7.908, 2.299, 17.562], [2.023, 5.556, 15.38], [10.559, 6.093, 12.384], [6.945, 8.669, 13.237], [4.283, 3.808, 12.22], [0.67, 3.665, 15.466], [1.478, 9.973, 14.762], [10.07, 8.512, 15.044], [2.334, 1.682, 13.355], [9.522, 4.106, 17.433], [3.081, 8.808, 11.897], [4.15, 6.904, 16.28]]}, "notes_on_the_results": {"known_limit": "Where our DFT code holds a lanthanide's 4f shell in the core, it uses pslibrary's PAW files with an added f projector. That projector was set by agreement with VASP, so a repeat in VASP isn't wholly independent. "}, "run_times": ["melt and quench of 2 cells with the learned potential PET-MAD, 64 runs (164 atoms): 3,929 to 6,379 s each on 4 vCPUs (AMD EPYC).", "r²SCAN relaxation in our DFT code, 128 runs (164 atoms): 197 to 1,053 s each on 16 vCPUs (AMD EPYC, Intel Xeon).", "HSE06 single point in our DFT code, 4 runs (164 atoms): 778 to 956 s each on 16 vCPUs (AMD EPYC, Intel Xeon)."]}